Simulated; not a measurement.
{"series": "Zr(MeCp)(CH3)* → Zr(MeCp)* + CH3* (MeCp is methylcyclopentadienyl, C6H7), on the clean faces of conductors", "what_changes": "the face", "about": "These values are gathered from the members' own records, and the series may have further members that aren't given here. A pair of members is compared in the methods that have both. The methods disagree on it if two put it in opposite orders, each by more than any stated margin, and it's otherwise too close to tell if one is within that margin. Signs are counted likewise. A percentage is null where the mean size is within the margin. Agreement between methods doesn't show that they're right.", "quantities": [{"quantity": "the reaction's energy, in eV", "methods_and_checks": ["Plane-wave PAW DFT. rev-vdW-DF2 made the structures and vibrations, from starts that learned potentials proposed, and r²SCAN+rVV10, optB88-vdW and RPBE are single points on those structures. optB88-vdW is close kin to rev-vdW-DF2, so their agreement shows little, and RPBE has no dispersion, so it binds large fragments too weakly. A star marks what is adsorbed. Each fragment is alone in its cell on a clean face, where a film that grows is crowded and rough. Energies are electronic, with no zero-point energy unless they say so. Against 9 binding energies of H, O and small molecules on Ru, Rh and Ir, derived from measurements, the mean absolute error was 0.33 eV (29% of the mean size) in rev-vdW-DF2, 0.49 (43%) in r²SCAN+rVV10, 0.33 (29%) in optB88-vdW and 0.29 (25%) in RPBE. In rev-vdW-DF2, all of them were too strong. RPBE's error is mostly that of NH₃ and two alkanes, which it binds too weakly or not at all. In rev-vdW-DF2, 7 differences between them of over 0.2 eV (0.61 on average) were 25% off, and 100% had the right sign. So rev-vdW-DF2 missed our pass mark (0.2 eV and 25%, with differences under 50% off and 85% right in sign). Trends between faces are barely tested. No measured case had a halogen, a precursor or a large ligand, or was on Mo or a compound. In all 26 whole reactions that were checked against tabulated enthalpies (of metal halides, carbonyls and RuO₄), all four methods put the way from the gaseous precursor to the film too far uphill, by a mean 1.6 to 1.9 eV a molecule (47% to 57% of the mean size). Their spread doesn't show this error, and how it's shared among the steps is unknown."], "members": [{"member": "D0₂₃-ZrAl₃(110)", "rev-vdW-DF2": -0.09, "r²SCAN+rVV10": 0.0, "optB88-vdW": -0.14, "RPBE": -0.32}, {"member": "ZrSi₂(021)", "rev-vdW-DF2": -1.12, "r²SCAN+rVV10": -1.23, "optB88-vdW": -1.11, "RPBE": -1.24}], "agreement": {"margin": 0.05, "all methods but RPBE": {"on_each_member's_sign": {"agree": 1, "disagree": 0, "too_close_to_tell": 1}, "on_each_pair's_order": {"agree": 1, "disagree": 0}}, "all methods": {"on_each_member's_sign": {"agree": 1, "disagree": 0, "too_close_to_tell": 1}, "on_each_pair's_order": {"agree": 1, "disagree": 0}}, "r²SCAN+rVV10 against rev-vdW-DF2": {"on_each_member's_sign": {"agree": 1, "disagree": 0, "too_close_to_tell": 1}, "on_each_pair's_order": {"agree": 1, "disagree": 0}, "mean_difference": -0.01, "mean_absolute_difference_as_percent_of_the_mean_size": 16.5, "mean_absolute_difference_in_changes_between_members_as_percent_of_their_mean_size": 19.4}, "optB88-vdW against rev-vdW-DF2": {"on_each_member's_sign": {"agree": 2, "disagree": 0}, "on_each_pair's_order": {"agree": 1, "disagree": 0}, "mean_difference": -0.02, "mean_absolute_difference_as_percent_of_the_mean_size": 5.0, "mean_absolute_difference_in_changes_between_members_as_percent_of_their_mean_size": 5.8}, "RPBE against rev-vdW-DF2": {"on_each_member's_sign": {"agree": 2, "disagree": 0}, "on_each_pair's_order": {"agree": 1, "disagree": 0}, "mean_difference": -0.175, "mean_absolute_difference_as_percent_of_the_mean_size": 28.9, "mean_absolute_difference_in_changes_between_members_as_percent_of_their_mean_size": 10.7}}}, {"quantity": "the barrier, as the rise from the reactants to the highest of them, the top and the products, in eV", "methods_and_checks": ["Plane-wave PAW DFT. rev-vdW-DF2 made the structures and vibrations, from starts that learned potentials proposed, and r²SCAN+rVV10, optB88-vdW and RPBE are single points on those structures. optB88-vdW is close kin to rev-vdW-DF2, so their agreement shows little, and RPBE has no dispersion, so it binds large fragments too weakly. A star marks what is adsorbed. Each fragment is alone in its cell on a clean face, where a film that grows is crowded and rough. Energies are electronic, with no zero-point energy unless they say so. Against 15 barriers of small molecules on Ru, Rh, Ir and NiAl, derived from measurements (three are those of functionals that match molecular beams, one of them RPBE), the mean absolute error was 0.41 eV (46% of the mean size) in rev-vdW-DF2, 0.50 (55%) in r²SCAN+rVV10, 0.35 (39%) in optB88-vdW and 0.16 (18%) in RPBE. On average rev-vdW-DF2 put the 7 from the gas 0.56 eV (77%) too low, the 5 splittings on the surface 0.29 eV (31%) too low and the 3 recombinations 0.28 eV (22%) too high. In rev-vdW-DF2, 29 differences between them of over 0.2 eV (0.87 on average) were 58% off, and 86% had the right sign. So rev-vdW-DF2 missed our pass mark (0.2 eV and 25%, with differences under 50% off and 85% right in sign). RPBE met it. Trends between faces are barely tested. No measured case had a halogen, a precursor or a large ligand, or was on Mo or a silicide. In all 26 whole reactions that were checked against tabulated enthalpies (of metal halides, carbonyls and RuO₄), all four methods put the way from the gaseous precursor to the film too far uphill, by a mean 1.6 to 1.9 eV a molecule (47% to 57% of the mean size). Their spread doesn't show this error, and how it's shared among the steps is unknown."], "members": [{"member": "D0₂₃-ZrAl₃(110)", "rev-vdW-DF2": 0.53, "r²SCAN+rVV10": 0.63, "optB88-vdW": 0.49, "RPBE": 0.39}, {"member": "ZrSi₂(021)", "rev-vdW-DF2": 0.21, "r²SCAN+rVV10": 0.22, "optB88-vdW": 0.19, "RPBE": 0.11}], "agreement": {"margin": 0.05, "all methods but RPBE": {"on_each_member's_sign": {"agree": 2, "disagree": 0}, "on_each_pair's_order": {"agree": 1, "disagree": 0}}, "all methods": {"on_each_member's_sign": {"agree": 2, "disagree": 0}, "on_each_pair's_order": {"agree": 1, "disagree": 0}}, "r²SCAN+rVV10 against rev-vdW-DF2": {"on_each_member's_sign": {"agree": 2, "disagree": 0}, "on_each_pair's_order": {"agree": 1, "disagree": 0}, "mean_difference": 0.055, "mean_absolute_difference_as_percent_of_the_mean_size": 14.9, "mean_absolute_difference_in_changes_between_members_as_percent_of_their_mean_size": 28.1}, "optB88-vdW against rev-vdW-DF2": {"on_each_member's_sign": {"agree": 2, "disagree": 0}, "on_each_pair's_order": {"agree": 1, "disagree": 0}, "mean_difference": -0.03, "mean_absolute_difference_as_percent_of_the_mean_size": 8.1, "mean_absolute_difference_in_changes_between_members_as_percent_of_their_mean_size": 6.3}, "RPBE against rev-vdW-DF2": {"on_each_member's_sign": {"agree": 2, "disagree": 0}, "on_each_pair's_order": {"agree": 1, "disagree": 0}, "mean_difference": -0.12, "mean_absolute_difference_as_percent_of_the_mean_size": 32.4, "mean_absolute_difference_in_changes_between_members_as_percent_of_their_mean_size": 12.5}}}]}